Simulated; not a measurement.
{"formula": "BaAl2Te2Se2", "space_group": "Cccm", "property": "phonon spectrum", "method": {"name": "harmonic phonons by finite displacements in r²SCAN+rVV10", "program": "The DFT code for the forces and phonopy 4.13 for the interpolation, with our own scripts for the force constants and sums", "known_error": "In our tests of r²SCAN on insulators without moments, the highest optical frequency at Γ, without any longitudinal shift, was typically 1.3% from the measured one (91 crystals) and the entropy at 298 K 1.2% (62), with nine in ten within about 6 and 4%, but one soft polar mode was 30% too low."}, "notes": ["The force constants are from frozen waves at 6 distinct wavevectors, on a superlattice that is at least 12 Å across.", "The LO–TO splitting is from Born charges and ε∞ found by perturbation theory with r²SCAN.", "The sums over the modes are given whether or not the crystal survives to each temperature, and leave out anharmonicity and thermal expansion.", "An instability between the calculated wavevectors could be missed, as could a weak one to a uniform strain.", "The Debye temperature is that of a Debye spectrum with the same mean frequency, and can lie far from the usual one, which rests on the sound waves.", "The dispersion's lines are in the reciprocal axes of the conventional cell, and run from Γ up to the wave that doubles the primitive cell. A point with * is interpolated, which is least sure for the lowest branches, and can make a real mode imaginary. At ζ = 0 the longitudinal modes have their shift for that direction.", "Wavevectors q are in the reciprocal axes of the conventional cell. After ≡ comes the shortest equivalent one.", "The values leave out spin–orbit coupling.", "The remaining notes are on the crystal's structure and ground state.", "The gap in r²SCAN+rVV10 is typically 20 to 30% too narrow, by our tests."], "values": {"has_imaginary_modes": false, "highest_frequency_cm-1": 410, "optical_frequencies_at_gamma_cm-1": [26, 34, 41, 50, 63, 66, 70, 72, 78, 85, 88, 93, 94, 96, 98, 104, 110, 111, 111, 114, 123, 135, 140, 150, 154, 190, 191, 263, 263, 292, 293, 301, 302, 327, 328, 364, 383, 397, 404], "frequencies_at_zone_boundary_cm-1": {"q = (0, 0, 1/2)": [18, 18, 21, 21, 43, 43, 47, 47, 63, 63, 81, 81, 87, 87, 92, 92, 96, 96, 107, 107, 111, 111, 126, 126, 139, 139, 152, 152, 190, 190, 263, 263, 293, 293, 302, 302, 327, 327, 382, 382, 400, 400], "q = (1, 0, 0) ≡ (0, 1, 0)": [33, 38, 44, 50, 55, 58, 60, 63, 67, 67, 76, 79, 83, 83, 86, 93, 94, 97, 103, 107, 108, 112, 114, 120, 131, 133, 155, 157, 190, 192, 262, 262, 293, 293, 309, 309, 345, 346, 366, 385, 405, 410], "q = (1/2, 1/2, 0)": [33, 33, 42, 47, 58, 62, 65, 69, 70, 72, 78, 79, 82, 83, 85, 86, 89, 93, 96, 102, 109, 114, 117, 120, 123, 125, 160, 160, 190, 190, 268, 272, 295, 295, 319, 322, 358, 360, 375, 376, 386, 392], "q = (1/2, 1/2, 1/2)": [38, 40, 46, 49, 54, 58, 62, 64, 65, 75, 77, 80, 81, 84, 87, 90, 92, 92, 93, 102, 112, 112, 117, 120, 123, 126, 159, 160, 190, 190, 268, 272, 295, 295, 319, 322, 357, 360, 376, 378, 384, 389], "q = (1, 0, 1/2) ≡ (0, 1, 1/2)": [41, 41, 44, 44, 58, 58, 58, 58, 67, 67, 79, 79, 83, 83, 84, 84, 102, 102, 103, 103, 107, 107, 118, 118, 132, 132, 156, 156, 191, 191, 262, 262, 293, 293, 309, 309, 345, 345, 376, 376, 408, 408]}, "dispersion_cm-1": {"(ζ, 0, 0)": {"ζ = 0": [0, 0, 0, 26, 35, 41, 49, 63, 70, 70, 72, 78, 85, 88, 93, 94, 96, 98, 104, 110, 111, 112, 114, 123, 135, 140, 150, 154, 190, 191, 263, 263, 292, 293, 301, 313, 327, 364, 372, 383, 397, 404], "ζ = 1/2*": [32, 33, 47, 48, 50, 63, 66, 71, 72, 73, 75, 77, 80, 83, 87, 88, 88, 89, 96, 105, 108, 113, 119, 119, 124, 124, 159, 160, 189, 190, 268, 271, 295, 295, 321, 321, 358, 358, 374, 377, 387, 394], "ζ = 1": [33, 38, 44, 50, 55, 58, 60, 63, 67, 67, 76, 79, 83, 83, 86, 93, 94, 97, 103, 107, 108, 112, 114, 120, 131, 133, 155, 157, 190, 192, 262, 262, 293, 293, 309, 309, 345, 346, 366, 385, 405, 410]}, "(0, ζ, 0)": {"ζ = 0": [0, 0, 0, 26, 34, 41, 49, 63, 66, 72, 78, 80, 85, 88, 93, 94, 96, 98, 104, 111, 111, 114, 118, 123, 135, 140, 150, 154, 190, 191, 263, 263, 292, 293, 302, 309, 328, 346, 364, 383, 397, 404], "ζ = 1/2*": [22, 30, 31, 41, 44, 48, 50, 64, 69, 73, 74, 79, 81, 85, 91, 94, 98, 98, 101, 104, 113, 113, 115, 121, 133, 136, 153, 155, 190, 191, 263, 263, 293, 293, 307, 309, 336, 346, 365, 383, 401, 407], "ζ = 1": [33, 38, 44, 50, 55, 58, 60, 63, 67, 67, 76, 79, 83, 83, 86, 93, 94, 97, 103, 107, 108, 112, 114, 120, 131, 133, 155, 157, 190, 192, 262, 262, 293, 293, 309, 309, 345, 346, 366, 385, 405, 410]}, "(0, 0, ζ)": {"ζ = 0": [0, 0, 0, 26, 34, 41, 49, 63, 66, 70, 72, 78, 88, 88, 93, 94, 96, 98, 104, 110, 111, 111, 114, 135, 137, 140, 150, 154, 190, 191, 263, 263, 292, 293, 301, 302, 327, 328, 381, 383, 397, 404], "ζ = 1/4*": [10, 10, 22, 25, 30, 42, 51, 58, 62, 67, 77, 80, 87, 88, 92, 93, 96, 97, 105, 110, 111, 111, 118, 132, 138, 139, 151, 153, 190, 190, 263, 263, 293, 293, 301, 302, 327, 328, 381, 383, 398, 403], "ζ = 1/2": [18, 18, 21, 21, 43, 43, 47, 47, 63, 63, 81, 81, 87, 87, 92, 92, 96, 96, 107, 107, 111, 111, 126, 126, 139, 139, 152, 152, 190, 190, 263, 263, 293, 293, 302, 302, 327, 327, 382, 382, 400, 400]}}, "density_of_states": {"bin_width_cm-1": 25, "percent_of_modes": [1, 10, 14, 19, 15, 4, 5, 5, 0, 0, 5, 5, 5, 3, 3, 6, 2]}, "mean_frequency_cm-1": 162, "mean_frequency_by_element_cm-1": {"Ba": 74, "Al": 297, "Te": 103, "Se": 130}, "debye_temperature_of_the_mean_frequency_K": 311, "widest_gap_cm-1": 70, "branch_groups": [{"branches": 26, "range_cm-1": [0, 139], "kinetic_energy_percent": {"Te": 39, "Se": 32, "Ba": 23}}, {"branches": 2, "range_cm-1": [150, 160], "kinetic_energy_percent": {"Te": 54, "Se": 43}}, {"branches": 2, "range_cm-1": [189, 192], "kinetic_energy_percent": {"Se": 86, "Te": 10}}, {"branches": 2, "range_cm-1": [262, 272], "kinetic_energy_percent": {"Al": 87, "Te": 12}}, {"branches": 2, "range_cm-1": [292, 295], "kinetic_energy_percent": {"Al": 82, "Se": 18}}, {"branches": 8, "range_cm-1": [301, 410], "kinetic_energy_percent": {"Al": 86}}], "zero_point_energy_meV_per_atom": 30.2, "vibrational_free_energy_meV_per_atom": {"50 K": 29, "100 K": 23, "200 K": -1, "298 K": -36, "600 K": -186, "1000 K": -444}, "vibrational_entropy_J_per_K_mol_atoms": {"50 K": 6.9, "100 K": 16.3, "200 K": 29.6, "298 K": 38.6, "600 K": 55.3, "1000 K": 67.9}, "isochoric_heat_capacity_J_per_K_mol_atoms": {"50 K": 10.4, "100 K": 16.6, "200 K": 21.6, "298 K": 23.2, "600 K": 24.5, "1000 K": 24.8}, "isochoric_specific_heat_at_298_K_J_per_g_K": 0.269, "mean_on_site_force_constant_N_per_m": {"Ba": 53, "Al": 156, "Te": 108, "Se": 110}, "rms_displacement_along_one_axis_at_298_K_Å": {"Ba": 0.137, "Al": 0.115, "Te": 0.117, "Se": 0.121}, "rms_displacement_along_one_axis_at_0_K_Å": {"Ba": 0.045, "Al": 0.054, "Te": 0.042, "Se": 0.048}, "rms_displacement_by_axis_at_298_K_Å": {"Ba": {"a": 0.16, "b": 0.132, "c": 0.114}, "Al": {"a": 0.096, "b": 0.12, "c": 0.127}, "Te": {"a": 0.104, "b": 0.108, "c": 0.136}, "Se": {"a": 0.114, "b": 0.134, "c": 0.113}}}, "structure": {"cell": {"a": 6.497, "b": 11.754, "c": 11.789}, "sites": [["Ba", "4a", 0, 0, 0.25], ["Al", "8l", 0.0164, 0.2536, 0], ["Te", "8l", 0.2481, 0.9182, 0], ["Se", "8k", 0.25, 0.25, 0.1581]], "relaxed_in": "r²SCAN+rVV10", "starting_structure": "a calculated one, made by putting other elements into a structure from the Materials Project or the Crystallography Open Database and relaxing it with the learned potential PET-OMat"}, "ground_state": {"method": "r²SCAN+rVV10", "program": "dft", "energy_above_hull_meV_per_atom": 25, "magnetic_order": "none"}, "notes_on_the_results": {"notes": ["The optical frequencies at Γ are without the shift of the longitudinal modes, which takes none above the highest.", "The zone's boundary is listed only where a wave doubles the cell. The softest mode there has 38% of its kinetic energy on Te, 34% on Ba and 21% on Se. Ba moves furthest."]}, "run_times": {"this_property": ["r²SCAN+rVV10 single point, 58 runs: from 11 s (14 atoms, 64 k-points) to 66 s (28 atoms, 32 k-points) on 16 vCPUs (AMD EPYC), summing to 36 min.", "r²SCAN DFPT permittivity and Born charges with their ground state (14 atoms, 48 k-points, further k-points of its own for the field's response): 22 s on 16 vCPUs (AMD EPYC).", "phonopy, phonon spectrum and thermal properties from given force constants (14 atoms): 3 s on 4 vCPUs (Intel Xeon).", "phonopy, phonon density of states from given force constants (14 atoms): 2 s on 4 vCPUs (Intel Xeon).", "phonopy, phonon dispersion from given force constants (14 atoms): 2 s on 4 vCPUs (Intel Xeon).", "Together these used 9.6 vCPU-hours."]}}